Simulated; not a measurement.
{"formula": "FePd6Ag3", "space_group": "P2_1/m", "property": "Bader charges", "method": {"name": "r²SCAN, with Bader's analysis of the density", "program": "our DFT code", "known_error": "In our tests on over 100 crystals, our DFT code's and VASP's mean charges of an element differed by 0.01 e in the median, and by about 0.3 e at most, in perchlorates, where our DFT code's match a calculation with all the electrons."}, "notes": ["Sites are numbered by element in the order of the structure's list, and are given only where an element's atoms differ by 0.05 e or more.", "A Bader charge is not an oxidation state: in a salt it's usually smaller, and in an alloy it also counts how the atoms share the space.", "Our own script averages the atoms' charges, and gives any maximum of the density on a bond between two like atoms of a non-metal or metalloid to those atoms.", "Electrons between the atoms, as in an electride, count as an atom's unless the density has a maximum there.", "The remaining notes are on the crystal's structure and ground state.", "r²SCAN puts the magnetic metals Cr, Fe and Co too low in energy beside many of their compounds, so one that has been made can seem unstable, most of all where that element is among its competing phases.", "r²SCAN can give a metal moments that are too large, or that the real one lacks, and can choose the wrong order."], "caution": "The crystal's structure or ground state is in some doubt; see the notes after the results.", "values": {"mean_charges_e": {"Fe": 0.85, "Pd": -0.2, "Ag": 0.12}, "charges_of_unlike_sites_e": {"Pd1": -0.29, "Pd2": -0.17, "Pd3": -0.13, "Pd4": -0.28, "Pd5": -0.15, "Pd6": -0.17}, "mean_basin_volumes_Å3": {"Fe": 10.5, "Pd": 16.1, "Ag": 15.6}}, "structure": {"cell": {"a": 8.704, "b": 3.988, "c": 8.88, "beta": 91.76}, "sites": [["Fe", "2e", 0.0579, 0.25, 0.3838], ["Pd", "2e", 0.1286, 0.25, 0.6798], ["Pd", "2e", 0.3421, 0.25, 0.2998], ["Pd", "2e", 0.5513, 0.25, 0.8999], ["Pd", "2e", 0.7748, 0.25, 0.5076], ["Pd", "2e", 0.85, 0.25, 0.803], ["Pd", "2e", 0.9536, 0.25, 0.1066], ["Ag", "2e", 0.2481, 0.25, 0.9933], ["Ag", "2e", 0.4477, 0.25, 0.5971], ["Ag", "2e", 0.6537, 0.25, 0.2076]], "relaxed_in": "r²SCAN", "starting_structure": "a calculated one from the Alexandria database"}, "ground_state": {"method": "r²SCAN", "program": "our DFT code", "energy_above_hull_meV_per_atom": 18, "magnetic_order": "ferromagnetic", "kind_of_order_is_decided_in_this_method": false}, "notes_on_the_results": {"notes": ["The remaining notes are on the crystal's structure and ground state.", "The magnetic order is undecided, since the lowest states are too close to rank with confidence."]}, "run_times": {"this_property": ["Our DFT code, r²SCAN single point with Bader charges (20 atoms, 288 k-points, spin-polarised): 2.3 min on 16 vCPUs (Intel Xeon)."]}}